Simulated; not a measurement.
{"formula": "InTe", "space_group": "Fm-3m", "property": "the optical frequencies, with the atoms that move in each", "method": {"name": "lattice dynamics at Γ, starting from the crystal as relaxed in MS2", "program": "VASP 6.6.1", "run_in": "MS2", "as_run": ["VASP calculated the vibrations at Γ from displacements in MS2, for the relaxed crystal."], "in_general": "The harmonic frequencies at the zone centre of the primitive cell are calculated in the ground state's own method and magnetic order, for a metal or an insulator. They leave out the longitudinal shift, anharmonicity and the rest of the zone, so they can't show that a crystal is stable. Against 15 or more crystals' measurements, r²SCAN's and HSE06's highest frequency was typically 2 or 3% off, more if soft. Our DFT code gives the force constants, or VASP the forces on displaced atoms, from which our own scripts take them. The scripts impose the crystal's symmetry and the acoustic sum rule, and find the modes."}, "notes": ["VASP calculated the vibrations at Γ from displacements in MS2, for the relaxed crystal."], "structure": {"cell": {"a": 6.157}, "sites": [["In", "4a", 0, 0, 0], ["Te", "4b", 0.5, 0.5, 0.5]], "relaxed_in": "MS2", "starting_structure": "a measured one from the Crystallography Open Database"}, "values": {"lowest_optical_vibration_at_Γ_in_cm⁻¹": 92, "highest_vibration_at_Γ_without_the_longitudinal_shift_in_cm⁻¹": 92}, "notes_on_the_results": {"notes": ["Optical vibrations at Γ in cm⁻¹: 92 (×3). Its kinetic energy is 53% In and 47% Te.", "Each element's frequency in cm⁻¹, if one of its atoms moved in every primitive cell, all in step, with the other atoms held, as a root mean square over sites and directions: In 66 and Te 63. The root mean square of all the frequencies at Γ, with the three acoustic ones as zero, is 65 cm⁻¹."]}, "run_times": {"this_calculation": ["VASP, MS2 forces in one displaced cell for Γ phonons, 2 runs (2 atoms, 15×15×15 k-mesh): 60 to 87 s each on 16 vCPUs (Intel Xeon)."]}}